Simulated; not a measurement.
{"film": "amorphous Ga–Zn oxide (Ga:Zn = 1:5)", "defect": "two H in an oxygen vacancy", "method": "Plane-wave PAW DFT in VASP 6.6.1, with the potentials In_d, Ga_d_GW, Zn, O and H, at 450 eV, in a periodic amorphous cell of about 72 metal atoms, made self-consistent at the one k-point (¼, ¼, ¼). Each run begins with a rough one in PBEsol, which in a charged cell gives a BRMIX warning, as it starts from neutral atoms. Every run is a single point at a structure that r²SCAN relaxed in our DFT code, in a cell that a learned potential had quenched. A defect's structure is a minimum from a search about one site. It needn't be the lowest there, nor its charge the stable one. The cell has one defect for about 100 O, and a uniform background cancels any charge. Its O are matched to the perfect film's by the least movement, which also names any vacant site, and a distance from the defect is from the nearest of that site and its H. r²SCAN and LAK are meta-GGAs, and HSE06 is a screened hybrid. A quadrupole coupling, as NMR sees it, is C_Q = eQV_zz/h, where V_zz is the largest principal value in size of the electric field gradient at the nucleus, with the atoms at rest and no spin. η is that tensor's asymmetry, from 0 to 1, and near 1 the sign of C_Q means little. Q is 2.85783 for ²H, −25.58 for ¹⁷O, 772 for ¹¹⁵In, 107 for ⁷¹Ga and 122 for ⁶⁷Zn, in mb (Pyykkö, Mol. Phys. 116, 1328, 2018), the last good to 8%. The cores are frozen, so their polarisation is left out. The atoms described are any H, any hydroxyl's O, the nearest metal to any H on metal and, where electrons are trapped, the nearby metal or pair of metals whose spheres gain most s electrons in r²SCAN. Beside an H, those must also match the metals that hold the electrons in our DFT code. If that leaves no O or no metal, the most changed one is added, which is that within 4 Å whose 1s level the defect moves most, up or down. In, Ga and Zn count as bonded to O within 2.65, 2.35 and 2.5 Å, and to H within 2.45, 2.2 and 2.25, and H to O within 1.3.", "film's_making": "The film is modelled by 7 cubic, periodic and stoichiometric cells of 150 atoms, with no surface and no hydrogen of their own. A learned potential cooled each from a melt, at 30 K/ps from 1,900 to 700 K, at no pressure. Most compositions were cooled more slowly, but those like this one then tend to crystallise. 1 more of this film's cells was dropped for beginning to crystallise. r²SCAN relaxed the cells to zero pressure, though a cube keeps a shear stress of about 1 GPa, and aged them: it put a vacancy (neutral, and +2) or a proton at each O, or a hydride beside each metal atom, relaxed, undid that and relaxed again, and kept any form that was over 0.04 eV lower with no O–O or metal–metal bond. A wider search can still find lower ones. A sputtered or ALD film isn't made so, and its structure may differ.", "known_errors": "Against PySCF's r²SCAN with all electrons in 11 small molecules, the gradients at In, Ga and Zn were on average 10 to 12% too small with the usual potentials, and 2 to 4% with semicore ones, which free the next s and p shells. With either they were about 4% too small at O, and 3% too large at H. In four cells of amorphous InGaZnO₄, semicore potentials raised In's by 10%, Ga's by 9% and Zn's by 4%. No value here is corrected for that. In five defects' cells with the usual potentials, a cutoff of 600 eV or four k-points moved an element's in r²SCAN by under 1% on average. No larger cell was tried, and no second code has repeated a film.", "lab_check": "Against seven measured couplings of Zn, Ga and O in crystalline oxides and hydroxides, r²SCAN's median miss was 20%, which misses our bar of 15%, LAK's 20% and HSE06's 18%. r²SCAN's were 20 to 26% too small at three Ga, 43% at the one Zn, and up to 17% too large at three O. With semicore potentials, which we tried afterwards, its median miss was 18%. We found none at In or H, or in a film.", "series": "Quadrupole couplings: pairs of H in oxygen vacancies in amorphous Ga–Zn oxide (Ga:Zn = 1:5)", "cell": {"name": "cell 6, site 100", "atoms_with_no_defect": "Ga12 Zn60 O78", "side_Å": 12.24, "film's_density_g/cm³": 5.27}, "charge": "+2", "hydrogen_is": "one H on metal and a hydroxyl", "metals_about_the_vacant_site_in_the_perfect_film": "GaZn3", "atoms_within_4_Å_of_the_defect_or_described_below,_by_their_numbers_in_this_cell,_xyz_in_Å": "the vacant site: 0.17 -0.25 -0.29; H 149: 0.00 0.00 0.00; H 150: 2.50 -2.05 -3.68; O 81: 2.23 -2.45 -2.83; Ga 3: -1.45 -0.53 -0.56; Zn 22: 0.12 1.31 1.12; Zn 51: 0.99 -1.02 -2.12; O 108: 3.18 -1.25 -5.61; O 145: 2.32 -0.72 -0.71; Zn 30: 1.59 -1.76 0.70; Zn 49: 2.79 -3.13 -5.84; Zn 21: 1.20 -4.06 -3.13; Zn 14: 3.77 -1.74 -1.54; O 139: -1.03 -1.72 -1.92; O 110: 4.37 -3.52 -4.63; O 116: 4.44 -0.54 -2.94; O 140: 0.45 -0.49 -3.89; O 130: 1.93 1.17 1.64; O 85: -2.42 0.91 -1.06; Zn 67: 5.13 -1.48 -4.59; O 148: -2.46 -1.24 0.79; O 133: 0.14 -3.01 0.55; Zn 29: 1.34 -0.61 -5.98; O 134: 1.31 -4.36 -5.18; Zn 42: 4.41 -4.22 -2.73; O 120: -0.41 3.04 0.33; O 121: -1.22 1.31 2.59; Zn 38: 3.57 0.90 -4.13; O 124: 2.76 -5.27 -2.69; Zn 40: -1.31 2.78 -1.49; Zn 55: 3.41 0.51 0.56; Zn 43: -2.34 -0.40 2.61; O 84: 0.10 2.33 -2.80; O 111: 1.90 -1.48 2.69; Zn 25: -1.71 -3.06 0.98; O 104: 1.89 1.28 -5.15; O 146: 5.07 -3.15 -1.27; O 78: 0.35 -2.17 5.54; Ga 6: 1.95 0.30 3.24; Zn 63: -1.34 -1.14 -3.83", "nuclei": [{"nucleus": "²H of atom 149", "is": "an H on metal", "neighbours_(and_how_many_O_each_metal_has)": "Ga at 1.64 Å (3 O), Zn at 1.73 Å (3 O); nearest O at 2.53 and 2.78 Å", "C_Q_MHz": {"r²SCAN": 0.065, "LAK": 0.067, "HSE06": 0.066}, "η": {"r²SCAN": 0.47, "LAK": 0.47, "HSE06": 0.46}}, {"nucleus": "²H of atom 150", "is": "a hydroxyl's H", "neighbours_(and_how_many_O_each_metal_has)": "nearest O at 0.975 and 2.20 Å; its O has Zn at 1.94 Å (4 O), Zn at 2.02 Å (4 O), Zn at 2.12 Å (4 O)", "C_Q_MHz": {"r²SCAN": 0.269, "LAK": 0.268, "HSE06": 0.27}, "η": {"r²SCAN": 0.04, "LAK": 0.04, "HSE06": 0.04}}, {"nucleus": "¹⁷O of atom 81", "is": "a hydroxyl's O", "neighbours_(and_how_many_O_each_metal_has)": "Zn at 1.94 Å (4 O), Zn at 2.02 Å (4 O), Zn at 2.12 Å (4 O); H at 0.975 Å", "from_the_defect_Å": 0.97, "in_the_perfect_film": "Zn at 1.85 Å (4 O), Zn at 2.01 Å (4 O), Zn at 2.04 Å (4 O), Zn at 2.07 Å (4 O)", "moved_from_there_Å": 0.14, "in_the_perfect_film_in_r²SCAN": {"C_Q_MHz": 2.4, "η": 0.79}, "C_Q_MHz": {"r²SCAN": -6.1, "LAK": -6.47, "HSE06": -6.11}, "η": {"r²SCAN": 0.44, "LAK": 0.4, "HSE06": 0.43}}, {"nucleus": "⁷¹Ga of atom 3", "is": "the nearest metal to an H on metal", "neighbours": "O at 1.81, 1.83 and 1.86 Å; H at 1.64 Å; nearest metal Zn at 2.88 Å", "from_the_defect_Å": 1.64, "in_the_perfect_film": "O at 1.81, 1.82, 1.84 and 1.85 Å; nearest metal Zn at 2.85 Å", "moved_from_there_Å": 0.23, "in_the_perfect_film_in_r²SCAN": {"C_Q_MHz": 6.6, "η": 0.47}, "C_Q_MHz": {"r²SCAN": 10.8, "LAK": 10.5, "HSE06": 11.4}, "η": {"r²SCAN": 0.36, "LAK": 0.38, "HSE06": 0.37}}], "other_atoms_within_4_Å": {"columns": "the atom (and its neighbours), its distance from the defect in Å, C_Q in MHz in the perfect film in r²SCAN, the same here in r²SCAN, LAK and HSE06, and η here in r²SCAN", "rows": ["Zn 22 (3 O and 1 H, was 4 O) 1.73 15.1 -18.0 -18.0 -18.7 0.65", "Zn 51 (4 O) 2.15 41.9 -26.4 -26.8 -27.8 0.57", "O 108 (Zn4, was Zn5) 2.20 3.64 -2.68 -2.58 -2.76 0.69", "O 145 (Zn4) 2.24 1.40 2.26 2.09 2.33 0.91", "Zn 30 (4 O, was 5 O) 2.30 -24.9 21.6 22.1 -22.3 0.98", "Zn 49 (4 O) 2.43 -17.3 18.0 18.4 18.5 0.84", "Zn 21 (4 O) 2.46 -40.1 -23.7 -23.9 -24.7 0.29", "Zn 14 (4 O) 2.50 -13.0 27.1 27.6 27.7 0.66", "O 139 (GaZn3, was GaZn2) 2.50 4.20 -3.35 -3.18 -3.49 0.82", "O 110 (GaZn3) 2.56 -2.86 -2.80 -2.73 -2.88 0.86", "O 116 (Zn4) 2.57 2.57 2.71 2.64 2.72 0.59", "O 140 (GaZn3, was GaZn2) 2.59 3.40 -1.44 -1.39 -1.50 0.54", "O 130 (GaZn2) 2.79 4.63 4.77 4.52 4.88 0.21", "O 85 (GaZn3) 2.80 1.47 1.98 1.80 2.13 0.56", "Zn 67 (5 O) 2.83 24.8 -19.8 -20.2 -20.6 0.78", "O 148 (GaZn3) 2.86 3.31 3.07 2.89 3.21 0.21", "O 133 (GaZn2) 2.88 3.38 3.70 3.45 3.89 0.03", "Zn 29 (5 O, was 4 O) 2.95 34.7 22.4 23.0 22.7 0.65", "O 134 (Zn4, was Zn5) 3.00 -2.65 -1.90 -1.84 -1.93 0.91", "Zn 42 (4 O) 3.05 16.2 24.6 25.2 25.3 0.62", "O 120 (Zn4) 3.08 1.75 -1.38 -1.38 -1.38 0.77", "O 121 (GaZn3) 3.15 3.11 3.02 2.90 3.11 0.16", "Zn 38 (4 O, was 5 O) 3.17 -16.2 -16.2 -16.5 -16.8 0.36", "O 124 (Zn4) 3.37 2.81 2.43 2.24 2.53 0.95", "Zn 40 (5 O) 3.41 -11.5 -11.9 -12.2 -12.3 0.77", "Zn 55 (4 O) 3.44 10.4 -14.5 -14.6 -14.9 0.97", "Zn 43 (4 O) 3.53 18.3 15.9 16.3 16.3 0.57", "O 84 (GaZn2) 3.60 5.28 4.95 4.60 5.16 0.65", "O 111 (GaZn3) 3.61 1.92 1.65 1.52 1.73 0.54", "Zn 25 (4 O) 3.61 24.9 24.4 25.0 24.9 0.31", "O 104 (GaZn3) 3.69 -1.95 2.35 2.24 2.44 0.73", "O 146 (Zn4) 3.70 -1.68 -1.31 1.28 -1.41 0.98", "O 78 (Zn4) 3.71 -2.10 -2.02 -1.96 -2.05 0.92", "Ga 6 (4 O) 3.79 17.2 16.4 16.3 17.0 0.62", "Zn 63 (4 O) 3.95 20.8 -20.8 -21.0 -21.6 0.62"]}, "run_times": ["r²SCAN ground state, with core levels and field gradients, in VASP, 2 runs (150 to 151 atoms): 305 to 452 s each on 16 vCPUs (AMD EPYC, Intel Xeon).", "LAK ground state, with core levels and field gradients, in VASP (151 atoms): 544 s on 16 vCPUs (AMD EPYC).", "HSE06 ground state, with core levels and field gradients, in VASP (151 atoms): 3,115 s on 16 vCPUs (AMD EPYC)."]}